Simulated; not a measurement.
{"formula": "Zn(BF4)2", "space_group": "C2/m", "property": "electronic permittivity and Born charges", "method": {"name": "HSE06 perturbation theory, with the ions held, on the structure from r²SCAN+rVV10", "program": "dft", "known_error": "In our tests of HSE06 on 19 crystals without moments, the electronic permittivity was typically 2% from the measured one, and at worst 35% too low."}, "notes": ["The indices and the reflectance, at normal incidence, hold well below the gap and above the vibrations, and the polarisability is by Clausius and Mossotti's relation. A single permittivity is a mean over directions, and the single index and the reflectance follow from the mean electronic permittivity. The principal indices are listed lowest first, and the birefringence is their spread.", "Tensors have x along a and y in the plane of a and b, and a Born tensor is that of the atom at its site's listed position, with a row for each direction of the field. An element's sites are numbered in the structure's order.", "The structure's stability wasn't tested in HSE06.", "The remaining notes are on the crystal's structure and ground state.", "The gap of a halide in r²SCAN+rVV10 is typically 25 to 35% too narrow, by our tests."], "caution": "The crystal's structure or ground state is in some doubt; see the notes after the results.", "structure": {"cell": {"a": 9.294, "b": 5.84, "c": 4.668, "beta": 101.31}, "sites": [["Zn", "2a", 0, 0, 0], ["B", "4i", 0.1982, 0, 0.6658], ["F", "4i", 0.1616, 0, 0.3547], ["F", "4i", 0.3445, 0, 0.7566], ["F", "8j", 0.127, 0.1904, 0.7709]], "relaxed_in": "r²SCAN+rVV10", "starting_structure": "a calculated one from the Alexandria database"}, "values": {"electronic_permittivity": 1.88, "refractive_index": 1.37, "principal_refractive_indices": [1.336, 1.377, 1.399], "birefringence": 0.063, "reflectance_below_the_gap": 0.024, "electronic_polarisability_Å3_per_formula_unit": 6.73, "electronic_permittivity_tensor": [[1.92, 0, -0.03], [0, 1.78, 0], [-0.03, 0, 1.94]], "born_charges_e": [{"site": "Zn", "mean": 2.22, "tensor": [[2.43, 0, -0.18], [0, 1.68, 0], [-0.06, 0, 2.56]]}, {"site": "B", "mean": 2.29, "tensor": [[2.37, 0, -0.01], [0, 1.95, 0], [-0.16, 0, 2.54]]}, {"site": "F1", "mean": -0.94, "tensor": [[-0.65, 0, -0.21], [0, -0.49, 0], [-0.21, 0, -1.69]]}, {"site": "F2", "mean": -0.78, "tensor": [[-1.14, 0, -0.21], [0, -0.58, 0], [-0.18, 0, -0.63]]}, {"site": "F3", "mean": -0.84, "tensor": [[-0.9, 0.14, 0.26], [0.1, -0.86, -0.08], [0.29, -0.15, -0.75]]}]}, "ground_state": {"method": "r²SCAN+rVV10", "program": "dft", "energy_above_hull_meV_per_atom": 42, "magnetic_order": "none"}, "notes_on_the_results": {"notes": ["The remaining notes are on the crystal's structure and ground state.", "The crystal lies 42 meV per atom above another structure of this formula, one from our own calculations in space group P-3."]}, "run_times": {"this_property": ["HSE06 single point (11 atoms, 24 k-points): 5 s on 16 vCPUs (Intel Xeon).", "HSE06 DFPT permittivity and Born charges with their ground state (11 atoms, 24 k-points, further k-points of its own for the field's response): 23 s on 16 vCPUs (Intel Xeon).", "Together these used 7.5 vCPU-minutes."]}}